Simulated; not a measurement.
{"formula": "Y2.5Er2.5Si3", "space_group": "P6_3/mcm", "property": "random alloy", "of": {"alloy": "(Y1-xErx)5Si3", "x": 0.5}, "method": {"name": "r²SCAN on a special quasirandom cell of 64 atoms, at 0 K and without the entropy of mixing", "program": "Our DFT code, and icet 4.0 for the arrangement", "known_error": "We have no test on such alloys, and in our tests on eight alloys of two metals, the mixing energy missed the measured or fitted one by 17 meV per atom on average, and by 48 in Cu–Au."}, "notes": ["Holding 4f in the core leaves false steps in volume: in our tests on insulators it was about 2% too large with Pr or Nd and 1 to 2% too small with Dy to Tm, against about 0.5% too large with La, Y or Lu. So the end members' difference in size, and the mixing energy that comes from it, can be far off where that difference is small.", "Y is spread evenly over 2 kinds of site, though real atoms may prefer one.", "Er is calculated as trivalent, with its 4f electrons held in the core, so their moment and levels are left out. Its PAW file is pslibrary's, regenerated with an added f projector that was set by agreement with VASP.", "Holding 4f in the core leaves false steps in formation energy from one lanthanide to the next. Gd's and Lu's, with 4f in the valence, are 0.15 and 0.2 too weak on that scale. The steps are smaller in alloys. A frozen 4f shell overstates the lanthanides' contraction."], "structure": {"cell": {"a": 8.393, "c": 6.333}, "sites": [[{"Y": 0.5, "Er": 0.5}, "4d", "1/3", "2/3", 0], [{"Y": 0.5, "Er": 0.5}, "6g", 0.2431, 0, 0.25], ["Si", "6g", 0.6061, 0, 0.25]], "relaxed_in": "r²SCAN", "starting_structure": "one between the relaxed Y5Si3 and Er5Si3, both begun in the structure of Y5Si3, which is a calculated one from the Materials Project"}, "values": {"mixing_energy_meV_per_atom": 2.6, "interaction_parameter_eV_per_shared_site": 0.017, "formation_energy_eV_per_atom": -0.786, "density_g_per_cm3": 6.23, "volume_Å3_per_atom": 24.15, "volume_above_vegards_law_percent": 0.0}, "ground_state": {"method": "r²SCAN", "program": "our DFT code", "energy_above_hull_meV_per_atom": 3}, "notes_on_the_results": {"notes": ["The mixing energy takes the end members on the cell's own k-points, and would be 2.6 meV per atom with them on their usual meshes. In our tests on small cells of metals, the k-points left errors of up to 4 meV per atom in the mixing energy.", "Neither end member was found to have moments outside the 4f shells of Er, which are held in the core, and the cell was calculated without spin.", "The structure is the supercell's average, in Y5Si3's symmetry, and the atoms lie up to 0.03 Å from its sites. A learned potential took the relaxation's first steps, and DFT finished it.", "The formation energy is relative to hcp Y (ferromagnetic in r²SCAN, unlike the real metal; the moments lower that metal by about 40 meV per Y atom), hcp Er (taken without spin, though weak 5d moments would lower that metal by about 20 meV per atom in r²SCAN with 4f frozen) and diamond Si."]}, "run_times": {"this_property": ["Our DFT code, r²SCAN single point, 11 runs: from 14 s (16 atoms, 288 k-points) to 2.8 min (32 atoms, 75 k-points, spin-polarised, light settings) on 4 vCPUs, summing to 9.2 min.", "Our DFT code, r²SCAN relaxation (16 atoms, 150 k-points, 4 steps): 59 s on 4 vCPUs (AMD EPYC 7R43).", "Our DFT code, r²SCAN single point with band energies (16 atoms, 150 k-points, bands at 78 k-points): 3 s on one H100 GPU.", "The learned potential PET-OMat, first guess at the structure, which DFT may not use (16 atoms): 10 s on 4 vCPUs (Intel Xeon).", "Our DFT code, r²SCAN single point, 6 runs (16 atoms): from 12 s (150 k-points, light settings) to 92 s (288 k-points) on 4 vCPUs (AMD EPYC), summing to 4.3 min.", "Our DFT code, r²SCAN single point, 9 runs: from 9 s (16 atoms, 150 k-points, spin-polarised, light settings) to 3.2 min (64 atoms, 72 k-points) on 16 vCPUs (AMD EPYC), summing to 6.2 min.", "Our DFT code, r²SCAN relaxation, 2 runs: 12 s (16 atoms, 150 k-points, 5 steps) and 3.0 min (64 atoms, 36 k-points, 4 steps) on 16 vCPUs (AMD EPYC).", "Our DFT code, r²SCAN single point with band energies (16 atoms, 175 k-points, bands at 78 k-points): 11 s on 16 vCPUs (AMD EPYC).", "The learned potential PET-OMat, relaxations of the shaken end members, with the choice of their supercell (64 atoms): 22 s on 4 vCPUs (Intel Xeon).", "icet and the learned potential PET-OMat, search for a special quasirandom structure, and its relaxation to start DFT from (64 atoms): 24 s on 4 vCPUs (Intel Xeon).", "Together these used 3.6 vCPU-hours and 3 s of an H100.", "Its runs, timed or not, include those on its pure end members."]}}